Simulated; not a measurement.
{"formula": "WC", "space_group": "P-6m2", "property": "the elastic constants, and the bulk, shear and Young's moduli", "method": {"name": "small strains, starting from the crystal as relaxed in PBEsol", "program": "our DFT code", "run_in": "PBEsol", "as_run": ["Our DFT code strained the relaxed crystal, in PBEsol."], "in_general": "The cell is strained slightly along each independent direction, its atoms are relaxed, and the elastic constants are read from the stresses, in the ground state's own method and magnetic order. The moduli are Hill's means for a dense polycrystal at 0 K. They say how a perfect crystal gives at first, and nothing of when it yields or breaks. Our DFT code, VASP or ABINIT gives the forces and stresses, and our own scripts fit the constants to them. Outside our DFT code they also relax the atoms, and they correct VASP's stress for its cutoff."}, "notes": ["Our DFT code strained the relaxed crystal, in PBEsol."], "values": {"bulk_modulus_in_GPa": 410, "shear_modulus_in_GPa": 296, "Young's_modulus_in_GPa": 715}, "structure": {"cell": {"a": 2.899, "c": 2.827}, "sites": [["W", "1a", 0, 0, 0], ["C", "1d", "1/3", "2/3", 0.5]], "relaxed_in": "PBEsol", "starting_structure": "a measured one from the Crystallography Open Database"}, "notes_on_the_results": {"notes": ["Elastic constants in GPa (atoms relaxed under strains of about 2%, x along a and y in the plane of a and b): C₁₁ = 736, C₁₂ = 247, C₁₃ = 187, C₃₃ = 990, C₄₄ = 321.", "A polycrystal, by Hill's mean: bulk modulus 410 GPa, shear modulus 296 GPa, Young's modulus 715 GPa, Poisson's ratio 0.21."]}, "run_times": {"this_calculation": ["Our DFT code, PBEsol relaxation in a fixed cell for the elastic constants, 2 runs (2 atoms, 22,736 k-points, 1 step): 18 to 19 s each on 4 vCPUs (Intel Xeon).", "Our DFT code, PBEsol relaxation in a fixed cell for the elastic constants, 2 runs (2 atoms, 22,736 k-points, 3 steps): 50 to 63 s each on 16 vCPUs (Intel Xeon).", "Together these used 33 vCPU-minutes."]}}